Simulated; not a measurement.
{"formula": "NaBaFe4As4", "space_group": "Cmmm", "property": "magnetic ground state among collinear orders", "method": {"name": "r²SCAN", "program": "dft", "known_error": "On metals of V to Ni other than oxides and halides in our tests, it told rightly whether a magnet has a net moment or is an antiferromagnet in 82 of 96, made strong magnets' net moments 14% too large on average, and gave moments to 13 of 22 that have no magnetic order. Its competing phases and elements may have used any of our builds. Put on one zero, their energies agreed within 0.13 meV per atom in nine of ten, but about one magnetic run in fifty ended in another state."}, "notes": ["The moments are spins alone, and a site's is that within a sphere whose radius is about 0.4 of its atom's shortest bond.", "Plain r²SCAN's moments in the antiferromagnetic metals that we tested were about right where the measured ones are large, but 1 to 2 μB too high where those are about 2 μB or less. Plain r²SCAN also gives moments, small or large, to many metals that have no magnetic order.", "In square sheets of Fe in tetrahedra, r²SCAN gives moments that are too large, and often a gap. Real crystals with such sheets are mostly metals, with smaller moments or, as in FeSe and LiFeAs, no magnetic order."], "caution": "Some of these results are doubtful; see the notes after them.", "values": {"magnetic_order": "antiferromagnetic", "kind_of_order_is_decided_in_this_method": true, "net_moment_μB_per_formula_unit": 0.0, "site_moments_μB": {"Fe": [2.9, -2.9]}, "list_of_orders": [{"order": "the ground state's order (spins opposed in none of the Fe–Fe pairs at 2.54 Å, all at 2.84 Å and all at 6.73 Å)", "energy_meV_per_magnetic_atom": -287}, {"order": "spins opposed in none of the Fe–Fe pairs at 2.54 Å, all at 2.84 Å and none at 6.73 Å", "energy_meV_per_magnetic_atom": -281}, {"order": "spins opposed in none of the Fe–Fe pairs at 2.54 Å, 2/3 at 2.84 Å and all at 6.73 Å", "energy_meV_per_magnetic_atom": -244}, {"order": "spins opposed in all of the Fe–Fe pairs at 2.54 Å, 1/3 at 2.84 Å and none at 6.73 Å", "energy_meV_per_magnetic_atom": -186}, {"order": "parallel spins", "energy_meV_per_magnetic_atom": 0}]}, "structure": {"cell": {"a": 5.694, "b": 13.47, "c": 5.379}, "sites": [["Na", "2a", 0, 0, 0], ["Ba", "2c", 0.5, 0, 0.5], ["Fe", "8m", 0.25, 0.25, 0.2636], ["As", "4i", 0, 0.3526, 0], ["As", "4j", 0, 0.138, 0.5]], "relaxed_in": "r²SCAN", "starting_structure": "a calculated one from the Materials Project"}, "ground_state": {"method": "r²SCAN", "program": "dft", "energy_above_hull_meV_per_atom": 0}, "notes_on_the_results": {"notes": ["By their coarse meshes of k-points, the list's energies can be several meV off.", "Spins are parallel out to 2.54 Å, and opposed in all of the Fe–Fe pairs at 2.84 Å and in all at 3.82 Å.", "This is the lowest state found from 25 collinear starts. The list's distances and energies, per Fe, are from rougher runs with fewer k-points, on one structure close to the final one. With the two compared states relaxed and with the full k-points, this state lies 250 meV per Fe below parallel spins. The list leaves out further states, from −119 up."]}}